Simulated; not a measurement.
{"series": "Permittivity and gap: perovskite AZrO₃ with 1 Bi for A and 1 K for A in 8 formula units, in the lowest arrangement found, stress-free", "what_changes": "A", "about": "These values are gathered from the members' own records, and the series may have further members that aren't given here. A pair of members is compared in the methods that have both. The methods disagree on it if two put it in opposite orders, each by more than any stated margin, and it's otherwise too close to tell if one is within that margin. Signs are counted likewise. A percentage is null where the mean size is within the margin. Agreement between methods doesn't show that they're right.", "quantities": [{"quantity": "1000 over the mean static permittivity", "methods_and_checks": ["DFT in VASP at 0 K, in small ordered cells, from structures that the learned potential PET-MAD proposed. Each functional has its own relaxations. A ferroelectric cell's permittivity is that of one frozen domain. So a dopant or strain that makes it more polar can lower it here, and yet raise it at room temperature, by bringing the Curie point nearer. No such permittivity has a check against measurements. Of the checks against measurements that bear on such cells, r²SCAN+rVV10 passed 2 and missed 1, as the members' records say. It missed the check of changes with doping and alloying. A doped cell is one arrangement in one shape of cell, either of which can decide the sign of a change."], "members": [{"member": "Ba", "note": "By formal charges, its ions' shifts give a polarisation in µC/cm² of 15.6 in r²SCAN+rVV10, 16.3 in PBEsol and 15.9 in the LDA. Its own record lists a doubt.", "r²SCAN+rVV10": 25.0, "PBEsol": 22.4, "LDA": 24.1}, {"member": "Sr", "note": "By formal charges, its ions' shifts give a polarisation in µC/cm² of 9 in r²SCAN+rVV10, 7.9 in PBEsol and 5.8 in the LDA. Its own record lists a doubt.", "r²SCAN+rVV10": 24.7, "PBEsol": 19.0, "LDA": 23.0}], "agreement": {"margin": 0.4, "all methods": {"on_each_member's_sign": {"agree": 2, "disagree": 0}, "on_each_pair's_order": {"agree": 0, "disagree": 0, "too_close_to_tell": 1}}, "PBEsol against r²SCAN+rVV10": {"on_each_member's_sign": {"agree": 2, "disagree": 0}, "on_each_pair's_order": {"agree": 0, "disagree": 0, "too_close_to_tell": 1}, "mean_difference": -4.15, "mean_absolute_difference_as_percent_of_the_mean_size": 16.7, "mean_absolute_difference_in_changes_between_members_as_percent_of_their_mean_size": null}, "LDA against r²SCAN+rVV10": {"on_each_member's_sign": {"agree": 2, "disagree": 0}, "on_each_pair's_order": {"agree": 0, "disagree": 0, "too_close_to_tell": 1}, "mean_difference": -1.3, "mean_absolute_difference_as_percent_of_the_mean_size": 5.2, "mean_absolute_difference_in_changes_between_members_as_percent_of_their_mean_size": null}}}, {"quantity": "the permittivity between fields of ±1 MV/cm along the most polarisable axis", "methods_and_checks": ["DFT in VASP at 0 K, in small ordered cells, from structures that the learned potential PET-MAD proposed. Each functional has its own relaxations. For such cells it has no check against measurements. A doped cell is one arrangement in one shape of cell, either of which can decide the sign of a change."], "members": [{"member": "Ba", "note": "Its own record lists a doubt.", "r²SCAN+rVV10": 41.3, "PBEsol": 45.7, "LDA": 41.7}, {"member": "Sr", "note": "The field switches it in PBEsol. Its own record lists a doubt.", "r²SCAN+rVV10": 41.4, "PBEsol": 118.0, "LDA": 69.9}], "agreement": {"margin": 1.2, "all methods": {"on_each_member's_sign": {"agree": 2, "disagree": 0}, "on_each_pair's_order": {"agree": 0, "disagree": 0, "too_close_to_tell": 1}}, "PBEsol against r²SCAN+rVV10": {"on_each_member's_sign": {"agree": 2, "disagree": 0}, "on_each_pair's_order": {"agree": 0, "disagree": 0, "too_close_to_tell": 1}, "mean_difference": 40.5, "mean_absolute_difference_as_percent_of_the_mean_size": 97.9, "mean_absolute_difference_in_changes_between_members_as_percent_of_their_mean_size": null}, "LDA against r²SCAN+rVV10": {"on_each_member's_sign": {"agree": 2, "disagree": 0}, "on_each_pair's_order": {"agree": 0, "disagree": 0, "too_close_to_tell": 1}, "mean_difference": 14.5, "mean_absolute_difference_as_percent_of_the_mean_size": 34.9, "mean_absolute_difference_in_changes_between_members_as_percent_of_their_mean_size": null}}}, {"quantity": "the gap, in eV", "methods_and_checks": ["DFT in VASP at 0 K, in small ordered cells, from structures that the learned potential PET-MAD proposed. Each functional has its own relaxations, but for the hybrids and any G₀W₀, which are on the r²SCAN+rVV10 structures. Of the checks against measurements that bear on such cells, HSE06 passed 1 and missed none, as the members' records say. A doped cell is one arrangement in one shape of cell, either of which can decide the sign of a change."], "members": [{"member": "Ba", "note": "Its own record lists a doubt.", "r²SCAN+rVV10": 3.78, "PBEsol": 3.26, "LDA": 3.28, "HSE06": 4.8, "dielectric-dependent hybrid": 5.11}, {"member": "Sr", "note": "Its own record lists a doubt.", "r²SCAN+rVV10": 4.07, "PBEsol": 3.56, "LDA": 3.58, "HSE06": 5.05, "dielectric-dependent hybrid": 5.42}], "agreement": {"margin": 0.02, "all methods": {"on_each_member's_sign": {"agree": 2, "disagree": 0}, "on_each_pair's_order": {"agree": 1, "disagree": 0}}, "PBEsol against r²SCAN+rVV10": {"on_each_member's_sign": {"agree": 2, "disagree": 0}, "on_each_pair's_order": {"agree": 1, "disagree": 0}, "mean_difference": -0.515, "mean_absolute_difference_as_percent_of_the_mean_size": 13.1, "mean_absolute_difference_in_changes_between_members_as_percent_of_their_mean_size": 3.4}, "LDA against r²SCAN+rVV10": {"on_each_member's_sign": {"agree": 2, "disagree": 0}, "on_each_pair's_order": {"agree": 1, "disagree": 0}, "mean_difference": -0.495, "mean_absolute_difference_as_percent_of_the_mean_size": 12.6, "mean_absolute_difference_in_changes_between_members_as_percent_of_their_mean_size": 3.4}, "HSE06 against r²SCAN+rVV10": {"on_each_member's_sign": {"agree": 2, "disagree": 0}, "on_each_pair's_order": {"agree": 1, "disagree": 0}, "mean_difference": 1.0, "mean_absolute_difference_as_percent_of_the_mean_size": 25.5, "mean_absolute_difference_in_changes_between_members_as_percent_of_their_mean_size": 13.8}, "dielectric-dependent hybrid against r²SCAN+rVV10": {"on_each_member's_sign": {"agree": 2, "disagree": 0}, "on_each_pair's_order": {"agree": 1, "disagree": 0}, "mean_difference": 1.34, "mean_absolute_difference_as_percent_of_the_mean_size": 34.1, "mean_absolute_difference_in_changes_between_members_as_percent_of_their_mean_size": 6.9}}}]}